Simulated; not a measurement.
{"series": "the reactions of one O vacancy (at O159, a vacancy of O) in a stack of amorphous HfO₂ on monolayer MoS₂, by the reagent", "what_changes": "the reagent", "about": "These values are gathered from the members' own records, and the series may have further members that aren't given here. A pair of members is compared in the methods that have both. The methods disagree on it if two put it in opposite orders, each by more than any stated margin, and it's otherwise too close to tell if one is within that margin. Signs are counted likewise. A percentage is null where the mean size is within the margin. Agreement between methods doesn't show that they're right.", "quantities": [{"quantity": "the barrier from the start, in eV", "methods_and_checks": ["Plane-wave PAW DFT, with waves that fade out about a cutoff of 510 eV and end at 561, the one k-point (¼, ¼, ¼) and 0.01 eV of Gaussian smearing. A learned potential proposed each route, and r²SCAN and HSE06 each relaxed its ends and its elastic band, unless a member's note says otherwise. The other hybrids are single points on HSE06's path, and the other functionals on r²SCAN's. Each member has its own lowest route, so the partner atoms can differ, as well as what the series changes. A route has a start and an end. Each is this route's own local minimum, with the reactants or the products side by side, and their lowest form can lie well under it. In this stack r²SCAN has rVV10 and HSE06 has D3(BJ), and the others have no dispersion. Against 10 measured activation energies of H₂'s reaction with dangling bonds and of the H's loss, with zero-point terms, HSE06 was 0.35 eV off on average (16% of their size). That missed our marks, but beat predicting no change between like cases. The others' mean misses were: HISS 0.36 eV (17%), r²SCAN 0.39 eV (18%). At the Si and Ge of a channel, its barriers counted from H₂ in the gas were on average 0.33 eV too low (21%), and its energies to free an H atom 0.48 eV too high (18%). Some of the measured barriers count from H₂ dissolved in the oxide, which could move that first error by 0.1 eV (6%) either way. Those are all in Si, SiGe, SiC or SiO₂, and no other material's, passivant's or step's energy was checked."], "members": [{"member": "H that leaves", "note": "The step is H in the O vacancy → the vacancy + H on a nearby anion, in a cell of charge +1.", "HSE06": 2.8, "HISS": 3.03, "r²SCAN": 2.76}, {"member": "a proton that strips its H", "note": "The step is H in the O vacancy + H on a nearby anion → the vacancy + H₂, in a cell of charge +2. In r²SCAN another route's start, with the reactants placed otherwise, lies 0.45 eV under this one's, so the barrier from there is that much higher. In r²SCAN another route's end, with the products placed otherwise, lies 0.13 eV under this one's, so the barrier from there is that much higher.", "HSE06": 0.4, "HISS": 0.47, "r²SCAN": 0.31}], "agreement": {"margin": 0.05, "all methods": {"on_each_member's_sign": {"agree": 2, "disagree": 0}, "on_each_pair's_order": {"agree": 1, "disagree": 0}}, "HISS against HSE06": {"on_each_member's_sign": {"agree": 2, "disagree": 0}, "on_each_pair's_order": {"agree": 1, "disagree": 0}, "mean_difference": 0.15, "mean_absolute_difference_as_percent_of_the_mean_size": 9.4, "mean_absolute_difference_in_changes_between_members_as_percent_of_their_mean_size": 6.7}, "r²SCAN against HSE06": {"on_each_member's_sign": {"agree": 2, "disagree": 0}, "on_each_pair's_order": {"agree": 1, "disagree": 0}, "mean_difference": -0.065, "mean_absolute_difference_as_percent_of_the_mean_size": 4.1, "mean_absolute_difference_in_changes_between_members_as_percent_of_their_mean_size": 2.1}}}, {"quantity": "the reverse barrier, in eV", "methods_and_checks": ["Plane-wave PAW DFT, with waves that fade out about a cutoff of 510 eV and end at 561, the one k-point (¼, ¼, ¼) and 0.01 eV of Gaussian smearing. A learned potential proposed each route, and r²SCAN and HSE06 each relaxed its ends and its elastic band, unless a member's note says otherwise. The other hybrids are single points on HSE06's path, and the other functionals on r²SCAN's. Each member has its own lowest route, so the partner atoms can differ, as well as what the series changes. A route has a start and an end. Each is this route's own local minimum, with the reactants or the products side by side, and their lowest form can lie well under it. In this stack r²SCAN has rVV10 and HSE06 has D3(BJ), and the others have no dispersion. Against 10 measured activation energies of H₂'s reaction with dangling bonds and of the H's loss, with zero-point terms, HSE06 was 0.35 eV off on average (16% of their size). That missed our marks, but beat predicting no change between like cases. The others' mean misses were: HISS 0.36 eV (17%), r²SCAN 0.39 eV (18%). At the Si and Ge of a channel, its barriers counted from H₂ in the gas were on average 0.33 eV too low (21%), and its energies to free an H atom 0.48 eV too high (18%). Some of the measured barriers count from H₂ dissolved in the oxide, which could move that first error by 0.1 eV (6%) either way. Those are all in Si, SiGe, SiC or SiO₂, and no other material's, passivant's or step's energy was checked."], "members": [{"member": "H that leaves", "note": "The step is H in the O vacancy → the vacancy + H on a nearby anion, in a cell of charge +1.", "HSE06": 0.29, "HISS": 0.36}, {"member": "a proton that strips its H", "note": "The step is H in the O vacancy + H on a nearby anion → the vacancy + H₂, in a cell of charge +2. In r²SCAN another route's start, with the reactants placed otherwise, lies 0.45 eV under this one's, so the barrier from there is that much higher. In r²SCAN another route's end, with the products placed otherwise, lies 0.13 eV under this one's, so the barrier from there is that much higher.", "HSE06": 0.08, "HISS": 0.12, "r²SCAN": 0.08}], "agreement": {"margin": 0.05, "all methods": {"on_each_member's_sign": {"agree": 2, "disagree": 0}, "on_each_pair's_order": {"agree": 1, "disagree": 0}}, "HISS against HSE06": {"on_each_member's_sign": {"agree": 2, "disagree": 0}, "on_each_pair's_order": {"agree": 1, "disagree": 0}, "mean_difference": 0.055, "mean_absolute_difference_as_percent_of_the_mean_size": 29.7, "mean_absolute_difference_in_changes_between_members_as_percent_of_their_mean_size": 14.3}}}, {"quantity": "the reaction energy, in eV", "methods_and_checks": ["Plane-wave PAW DFT, with waves that fade out about a cutoff of 510 eV and end at 561, the one k-point (¼, ¼, ¼) and 0.01 eV of Gaussian smearing. A learned potential proposed each route, and r²SCAN and HSE06 each relaxed its ends and its elastic band, unless a member's note says otherwise. The other hybrids are single points on HSE06's path, and the other functionals on r²SCAN's. Each member has its own lowest route, so the partner atoms can differ, as well as what the series changes. A route has a start and an end. Each is this route's own local minimum, with the reactants or the products side by side, and their lowest form can lie well under it. In this stack r²SCAN has rVV10 and HSE06 has D3(BJ), and the others have no dispersion. Against 10 measured activation energies of H₂'s reaction with dangling bonds and of the H's loss, with zero-point terms, HSE06 was 0.35 eV off on average (16% of their size). That missed our marks, but beat predicting no change between like cases. The others' mean misses were: HISS 0.36 eV (17%), r²SCAN 0.39 eV (18%). At the Si and Ge of a channel, its barriers counted from H₂ in the gas were on average 0.33 eV too low (21%), and its energies to free an H atom 0.48 eV too high (18%). Some of the measured barriers count from H₂ dissolved in the oxide, which could move that first error by 0.1 eV (6%) either way. Those are all in Si, SiGe, SiC or SiO₂, and no other material's, passivant's or step's energy was checked."], "members": [{"member": "H that leaves", "note": "The step is H in the O vacancy → the vacancy + H on a nearby anion, in a cell of charge +1.", "HSE06": 2.51, "HISS": 2.67}, {"member": "a proton that strips its H", "note": "The step is H in the O vacancy + H on a nearby anion → the vacancy + H₂, in a cell of charge +2. In r²SCAN another route's start, with the reactants placed otherwise, lies 0.45 eV under this one's, so the barrier from there is that much higher. In r²SCAN another route's end, with the products placed otherwise, lies 0.13 eV under this one's, so the barrier from there is that much higher.", "HSE06": 0.31, "HISS": 0.35, "r²SCAN": 0.22}], "agreement": {"margin": 0.05, "all methods": {"on_each_member's_sign": {"agree": 2, "disagree": 0}, "on_each_pair's_order": {"agree": 1, "disagree": 0}}, "HISS against HSE06": {"on_each_member's_sign": {"agree": 2, "disagree": 0}, "on_each_pair's_order": {"agree": 1, "disagree": 0}, "mean_difference": 0.1, "mean_absolute_difference_as_percent_of_the_mean_size": 7.1, "mean_absolute_difference_in_changes_between_members_as_percent_of_their_mean_size": 5.5}}}]}